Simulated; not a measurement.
{"formula": "Hf2Co3Ni4", "space_group": "Fmmm", "property": "orbital make-up of the electronic states", "method": {"name": "r²SCAN, with Löwdin's projections of the states", "program": "our DFT code", "known_error": "In our tests on 61 crystals, our DFT code and VASP agreed within 0.05 eV on a centre and 1 point on a share nine times in ten, but another choice of orbitals often changes a share by 10 to 60% of itself, and typically moves a centre by 0.1 eV, or by 0.3 for an early metal's d and 0.7 for a metal's p."}, "notes": ["Our DFT code projects the states on free atoms' orbitals, made orthogonal by Löwdin's method, and our own script averages over energy, so counts and shares are approximate.", "A shell's centre is the mean energy of the middle 80% of its filled states, over all its element's atoms, and its marks are the means around their 10% and 90% points. Its count includes its share of the bonds, so a formally empty shell has one too.", "Energies are from the Fermi level, and states are counted down to −12 eV, or −17 for Hf 5d. A shell may have gaps between its marks, so its centre is a mean and needn't be a level. Weight in a distant band can pull a mark far out, and the centre too.", "Densities of states are of both spins, and are converged to about 5%, except beside narrow peaks and in dips. Those at the Fermi level are averaged over about 0.1 eV, so beside a steep edge they take in its tail.", "The rest of the states lies in shells that aren't named, such as most elements' outer s, or in no orbital, as between the atoms. Most metals' empty p shells aren't projected on, so their neighbours' counts and shares take in part of that weight.", "These states are calculated without spin–orbit coupling, which would split Hf 5d.", "The remaining notes are on the crystal's structure and ground state.", "r²SCAN puts the magnetic metals Cr, Fe and Co too low in energy beside many of their compounds, so one that has been made can seem unstable, most of all where that element is among its competing phases.", "r²SCAN can give a metal moments that are too large, or that the real one lacks, and can choose the wrong order."], "caution": "The crystal's structure or ground state is in some doubt; see the notes after the results.", "structure": {"cell": {"a": 4.565, "b": 8.2, "c": 12.111}, "sites": [["Hf", "8i", 0, 0, 0.3642], ["Co", "4a", 0, 0, 0], ["Co", "8e", 0.25, 0.25, 0], ["Ni", "16m", 0, 0.1638, 0.1731]], "relaxed_in": "r²SCAN", "starting_structure": "a calculated one from the Alexandria database"}, "values": {"filled_shells": {"Hf 5d": {"electrons_per_atom": 3.2, "centre_eV": -2.79, "lower_mark_eV": -5.0, "upper_mark_eV": -0.6}, "Co 3d": {"electrons_per_atom": 7.8, "centre_eV": -2.64, "lower_mark_eV": -4.6, "upper_mark_eV": -0.7}, "Ni 3d": {"electrons_per_atom": 8.8, "centre_eV": -1.85, "lower_mark_eV": -3.5, "upper_mark_eV": -0.6}}, "states_at_the_fermi_level_per_eV_per_atom": 0.7, "mean_states_per_eV_per_atom_in_ranges_from_the_fermi_level": {"−1.5 to 0 eV": 1.65, "−0.3 to 0 eV": 0.79, "0 to 0.3 eV": 0.59, "0 to 1.5 eV": 0.67}, "shares_at_the_fermi_level_percent": {"Ni 3d": 34, "Co 3d": 34, "Hf 5d": 18, "the rest": 14}, "states_at_the_fermi_level_per_eV_per_atom_of_its_element": {"Hf 5d": 0.57, "Co 3d": 0.71, "Ni 3d": 0.54}}, "ground_state": {"method": "r²SCAN", "program": "our DFT code", "energy_above_hull_meV_per_atom": 27, "magnetic_order": "antiferromagnetic", "kind_of_order_is_decided_in_this_method": false}, "notes_on_the_results": {"notes": ["Within 1.5 eV of the Fermi level the density of states, per eV and atom and averaged over about 0.1 eV, is highest (2.20) at −0.80 eV. Within 1.5 eV of the Fermi level it is lowest (0.50) at +1.30 eV.", "The remaining notes are on the crystal's structure and ground state.", "The magnetic order is undecided, since the lowest states are too close to rank with confidence."]}, "run_times": {"this_property": ["Our DFT code, r²SCAN single point with density of states (18 atoms, 243 k-points, 1,734-point k-mesh for the density of states, spin-polarised): 3.5 min on 16 vCPUs (Intel Xeon)."]}}